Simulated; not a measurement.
{"film": "amorphous In–Ga–Zn oxide (In:Ga:Zn = 3:1:1)", "defect": "one added H", "method": "Plane-wave PAW DFT in VASP 6.6.1, with the potentials In_d, Ga_d_GW, Zn, O and H, at 450 eV, in a periodic amorphous cell of about 72 metal atoms, made self-consistent at the one k-point (¼, ¼, ¼). Each run begins with a rough one in PBEsol, which in a charged cell gives a BRMIX warning, as it starts from neutral atoms. Every run is a single point at a structure that r²SCAN relaxed in our DFT code, in a cell that a learned potential had quenched. A defect's structure is a minimum from a search about one site. It needn't be the lowest there, nor its charge the stable one. The cell has one defect for about 100 O, and a uniform background cancels any charge. Its O are matched to the perfect film's by the least movement, which also names any vacant site, and a distance from the defect is from the nearest of that site and its H. r²SCAN and LAK are meta-GGAs, and HSE06 is a screened hybrid. A quadrupole coupling, as NMR sees it, is C_Q = eQV_zz/h, where V_zz is the largest principal value in size of the electric field gradient at the nucleus, with the atoms at rest and no spin. η is that tensor's asymmetry, from 0 to 1, and near 1 the sign of C_Q means little. Q is 2.85783 for ²H, −25.58 for ¹⁷O, 772 for ¹¹⁵In, 107 for ⁷¹Ga and 122 for ⁶⁷Zn, in mb (Pyykkö, Mol. Phys. 116, 1328, 2018), the last good to 8%. The cores are frozen, so their polarisation is left out. The atoms described are any H, any hydroxyl's O, the nearest metal to any H on metal and, where electrons are trapped, the nearby metal or pair of metals whose spheres gain most s electrons in r²SCAN. Beside an H, those must also match the metals that hold the electrons in our DFT code. If that leaves no O or no metal, the most changed one is added, which is that within 4 Å whose 1s level the defect moves most, up or down. In, Ga and Zn count as bonded to O within 2.65, 2.35 and 2.5 Å, and to H within 2.45, 2.2 and 2.25, and H to O within 1.3.", "film's_making": "The film is modelled by 8 cubic, periodic and stoichiometric cells of 168 atoms, with no surface and no hydrogen of their own. A learned potential cooled each from a melt, at 10 K/ps from 1,900 to 700 K, at no pressure. r²SCAN relaxed the cells to zero pressure, though a cube keeps a shear stress of about 1 GPa, and aged them: it put a vacancy (neutral, and +2) or a proton at each O, or a hydride beside each metal atom, relaxed, undid that and relaxed again, and kept any form that was over 0.04 eV lower with no O–O or metal–metal bond. A wider search can still find lower ones. A sputtered or ALD film isn't made so, and its structure may differ.", "known_errors": "Against PySCF's r²SCAN with all electrons in 11 small molecules, the gradients at In, Ga and Zn were on average 10 to 12% too small with the usual potentials, and 2 to 4% with semicore ones, which free the next s and p shells. With either they were about 4% too small at O, and 3% too large at H. In four cells of amorphous InGaZnO₄, semicore potentials raised In's by 10%, Ga's by 9% and Zn's by 4%. No value here is corrected for that. In five defects' cells with the usual potentials, a cutoff of 600 eV or four k-points moved an element's in r²SCAN by under 1% on average. No larger cell was tried, and no second code has repeated a film.", "lab_check": "Against seven measured couplings of Zn, Ga and O in crystalline oxides and hydroxides, r²SCAN's median miss was 20%, which misses our bar of 15%, LAK's 20% and HSE06's 18%. r²SCAN's were 20 to 26% too small at three Ga, 43% at the one Zn, and up to 17% too large at three O. With semicore potentials, which we tried afterwards, its median miss was 18%. We found none at In or H, or in a film.", "series": "Quadrupole couplings: added H atoms in amorphous In–Ga–Zn oxide (In:Ga:Zn = 3:1:1)", "cell": {"name": "cell 7, site 115", "atoms_with_no_defect": "In42 Ga14 Zn14 O98", "side_Å": 12.91, "film's_density_g/cm³": 6.27}, "charge": "−1", "hydrogen_is": "H on metal", "atoms_within_4_Å_of_the_defect_or_described_below,_by_their_numbers_in_this_cell,_xyz_in_Å": "H 168: 0.00 0.00 0.00; Zn 64: 0.42 0.71 1.34; In 21: 0.56 0.82 -1.71; O 132: -1.58 1.11 -1.45; O 77: 2.47 0.70 -0.56; O 158: 0.23 -1.20 -2.39; In 40: -0.45 -2.48 -0.99; O 76: -0.93 0.07 2.61; O 152: -0.85 -2.45 1.06; O 115: 1.73 -0.87 2.08; O 153: 1.66 -2.44 -0.05; Ga 47: 0.85 -2.40 1.68; O 108: -0.87 2.58 1.61; O 96: -3.12 0.13 1.03; In 39: 3.18 -1.02 0.48; O 130: 1.84 1.82 2.19; O 97: 0.29 3.03 -1.63; O 82: -2.40 -1.96 -1.54; Ga 46: -2.32 1.46 2.12; In 19: -3.32 0.04 -1.23; In 9: -2.41 -1.59 2.15; Ga 45: -1.55 2.91 -1.61; O 127: 2.03 0.44 -3.18; In 25: 3.14 2.39 0.51", "about_this_form": ["A wider search in r²SCAN has since found a lower form at this site and charge.", "This form came from a search for H on metal, which usually isn't the lowest at this charge: in r²SCAN a hydroxyl beside a metal–metal bond is often lower."], "nuclei": [{"nucleus": "²H of atom 168", "is": "an H on metal", "neighbours_(and_how_many_O_each_metal_has)": "Zn at 1.57 Å (4 O), In at 1.98 Å (5 O); nearest O at 2.42 and 2.63 Å", "C_Q_MHz": {"r²SCAN": 0.069, "LAK": 0.071, "HSE06": 0.07}, "η": {"r²SCAN": 0.43, "LAK": 0.43, "HSE06": 0.44}}, {"nucleus": "¹⁷O of atom 77", "is": "the most changed O within 4 Å", "neighbours_(and_how_many_O_each_metal_has)": "In at 2.11 Å (5 O), In at 2.13 Å (6 O), In at 2.24 Å (5 O), In at 2.45 Å (7 O)", "from_the_defect_Å": 2.63, "in_the_perfect_film": "Zn at 1.96 Å (5 O), In at 2.18 Å (5 O), In at 2.19 Å (5 O), In at 2.24 Å (6 O)", "moved_from_there_Å": 0.9, "in_the_perfect_film_in_r²SCAN": {"C_Q_MHz": -1.93, "η": 0.77}, "C_Q_MHz": {"r²SCAN": 2.97, "LAK": 2.84, "HSE06": 3.06}, "η": {"r²SCAN": 0.7, "LAK": 0.77, "HSE06": 0.67}}, {"nucleus": "⁶⁷Zn of atom 64", "is": "the nearest metal to an H on metal", "neighbours": "O at 1.96, 2.00, 2.18 and 2.29 Å; H at 1.57 Å; nearest metal Ga at 2.94 Å", "from_the_defect_Å": 1.57, "in_the_perfect_film": "O at 1.92, 1.96, 2.06, 2.23 and 2.23 Å; nearest metal Ga at 2.92 Å", "moved_from_there_Å": 0.12, "in_the_perfect_film_in_r²SCAN": {"C_Q_MHz": -27.8, "η": 0.34}, "C_Q_MHz": {"r²SCAN": -21.1, "LAK": -21.7, "HSE06": -22.1}, "η": {"r²SCAN": 0.94, "LAK": 0.95, "HSE06": 0.92}}], "other_atoms_within_4_Å": {"columns": "the atom (and its neighbours), its distance from the defect in Å, C_Q in MHz in the perfect film in r²SCAN, the same here in r²SCAN, LAK and HSE06, and η here in r²SCAN", "rows": ["In 21 (5 O and 1 H, was 5 O) 1.98 275 -180 -178 -190 0.89", "O 132 (In2Ga) 2.42 4.21 5.57 5.20 5.79 0.39", "O 158 (In2Ga) 2.68 3.95 3.14 2.85 3.36 0.70", "In 40 (5 O) 2.71 251 285 283 298 0.74", "O 76 (InGa2Zn) 2.77 3.36 2.94 2.83 3.03 0.89", "O 152 (In2Ga) 2.80 5.08 5.13 4.77 5.33 0.24", "O 115 (In2GaZn) 2.84 -3.53 -3.46 -3.32 -3.56 0.41", "O 153 (In2GaZn) 2.95 2.04 1.69 1.62 1.73 0.84", "Ga 47 (4 O) 3.05 24.2 23.0 23.2 23.6 0.39", "O 108 (In2GaZn) 3.17 3.37 3.45 3.21 3.65 0.81", "O 96 (In2Ga) 3.29 4.97 5.52 5.15 5.78 0.32", "In 39 (6 O) 3.37 279 -187 -185 -196 0.26", "O 130 (In3Zn) 3.39 2.76 1.39 1.27 1.54 0.94", "O 97 (InGaZn) 3.45 5.61 5.33 4.91 5.56 0.39", "O 82 (In3Zn) 3.46 2.22 2.27 -2.21 2.40 1.00", "Ga 46 (5 O) 3.46 -9.6 -10.6 -10.7 -11.1 0.78", "In 19 (6 O) 3.55 185 -198 -197 -208 0.57", "In 9 (6 O) 3.60 124 129 128 133 0.82", "Ga 45 (4 O) 3.67 -13.7 -11.6 -11.6 -12.1 0.66", "O 127 (In3Ga) 3.80 -1.99 2.23 2.12 2.30 0.74", "In 25 (5 O) 3.98 281 318 314 336 0.41"]}, "run_times": ["r²SCAN ground state, with core levels and field gradients, in VASP, 2 runs (168 to 169 atoms): 625 to 778 s each on 16 vCPUs (Intel Xeon).", "LAK ground state, with core levels and field gradients, in VASP (169 atoms): 918 s on 16 vCPUs (AMD EPYC).", "HSE06 ground state, with core levels and field gradients, in VASP (169 atoms): 2,903 s on 16 vCPUs (AMD EPYC)."]}